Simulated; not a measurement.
{"formula": "Na2CuP2O7", "space_group": "P2_1/c", "property": "refractive index and optical absorption", "method": {"name": "r²SCAN by independent particles, moved to HSE06's gap, without excitons, local fields, phonons or spin–orbit coupling", "program": "dft", "known_error": "We have no test on magnets, and in our tests on 54 other crystals with direct gaps over 1.2 eV, it missed the refractive index measured below the gap by 3% on average."}, "notes": ["The onsets share the error of HSE06's gap. In our tests on nine magnetic oxides of copper, HSE06's gap was always wider than the measured one, by 1.4 eV on average.", "Coordinates of k are in the reciprocal axes of the conventional cell.", "The remaining notes are on the crystal's structure and ground state.", "A real form can lie above another if it is made at high pressure or temperature. DFT can also misrank two forms, as r²SCAN puts rutile above anatase, and hcp Co above bcc.", "r²SCAN can choose the wrong magnetic order, or give one to a crystal that really has none."], "caution": "Some of these results are doubtful; see the notes after them.", "structure": {"cell": {"a": 5.083, "b": 13.442, "c": 9.945, "beta": 117.69}, "sites": [["Na", "4e", 0.0798, 0.2092, 0.3464], ["Na", "4e", 0.4135, 0.113, 0.1313], ["Cu", "4e", 0.4431, 0.1557, 0.7408], ["P", "4e", 0.0208, 0.5355, 0.7255], ["P", "4e", 0.2288, 0.6781, 0.9562], ["O", "4e", 0.0861, 0.569, 0.2902], ["O", "4e", 0.0785, 0.2223, 0.5854], ["O", "4e", 0.1733, 0.5627, 0.9066], ["O", "4e", 0.2276, 0.114, 0.8515], ["O", "4e", 0.2626, 0.5506, 0.676], ["O", "4e", 0.3558, 0.7243, 0.8575], ["O", "4e", 0.4356, 0.6841, 0.1233]], "relaxed_in": "r²SCAN", "starting_structure": "a measured one from the Crystallography Open Database"}, "values": {"refractive_index_at_long_wavelengths": 1.58, "electronic_permittivity": 2.48, "refractive_index_at_589_nm": 1.59, "refractive_index_at_589_nm_by_polarisation": {"perpendicular to the ab plane": 1.56, "along b": 1.57, "along a": 1.65}, "birefringence_at_long_wavelengths": 0.07, "birefringence_at_589_nm": 0.082, "abbe_number": 45, "onset_of_direct_absorption_at_1_per_μm_eV": 4.44, "onset_above_band_gap_eV": 0.3, "onset_of_direct_absorption_at_10_per_μm_eV": 4.72, "direct_absorption_at_589_nm_per_μm": 0, "efficiency_of_an_ideal_solar_cell_0.5_μm_thick_by_direct_absorption_percent": 0.0}, "ground_state": {"method": "r²SCAN", "program": "dft", "energy_above_hull_meV_per_atom": 6, "magnetic_order": "ferromagnetic", "kind_of_order_is_decided_in_this_method": false}, "notes_on_the_results": {"notes": ["Every transition is moved up by 2.41 eV, which makes the least direct gap 4.44 eV, as in HSE06. The band gap in HSE06 is 4.14 eV, and without a phonon or the flip of a spin nothing is absorbed between the two.", "The transition across r²SCAN's least direct gap, at the zone-boundary point k = (0.5, 0, 0), is weak: its Kane energy 2|p|²/m is 0.03 eV, as a mean over polarisations. Several states lie at each end, and the Kane energy is summed over those at one end. No transition at that point up to 3.0 eV higher has a mean Kane energy of 1 eV.", "The polarisations' onsets lie close together: their spread, from where one reaches 1 per μm to where all do, is 0.02 eV.", "Up to 11 eV, the mean ε₂, smoothed by 0.1 eV, has 5 peaks, of which the lowest in energy and the most prominent are 0.59 at 4.8 eV, 0.98 at 5.6 eV, 0.91 at 6.0 eV and 0.47 at 8.5 eV.", "The shift exceeds the gap that it corrects, so the strength of the absorption near the edge is uncertain. Where that absorption is strong, the index is uncertain too, even at long wavelengths. In a magnet one shift for all transitions is crude, and those within an ion's own shell, which colour many such crystals, are missing.", "The remaining notes are on the crystal's structure and ground state.", "The crystal lies 6 meV per atom above another structure of this formula, a measured one (COD 1004113) in space group C2/c.", "The magnetic order is undecided, since the lowest states are too close to rank with confidence.", "The gap depends on the order: in r²SCAN and on the same k-points, another state, with opposed spins and no net moment, has a gap that is 0.06 eV wider.", "Without a U, the gap in r²SCAN of a compound with moments on an open d shell can be several times too narrow."]}, "run_times": {"this_property": ["HSE06 single point with band energies (48 atoms, 12 k-points, bands at 4 k-points, spin-polarised): 88 s on 32 vCPUs (Intel Xeon).", "r²SCAN single point with independent-particle optics (48 atoms, 72 k-points, 314 bands, k·p interpolation between the k-points, spin-polarised): 2.7 min on 16 vCPUs (AMD EPYC).", "r²SCAN single point with independent-particle optics (48 atoms, 72 k-points, 1 k-point for the optics, 66 empty bands, spin-polarised): 2.3 min on 16 vCPUs (AMD EPYC).", "Together these used 2.1 vCPU-hours."]}}